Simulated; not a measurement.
{"film": "amorphous In–Ga–Zn oxide (In:Ga:Zn = 2:1:1)", "defect": "one added H", "method": "Plane-wave PAW DFT in VASP 6.6.1, with the potentials In_d, Ga_d_GW, Zn, O and H, at 450 eV, in a periodic amorphous cell of about 72 metal atoms, made self-consistent at the one k-point (¼, ¼, ¼). Each run begins with a rough one in PBEsol, which in a charged cell gives a BRMIX warning, as it starts from neutral atoms. Every run is a single point at a structure that r²SCAN relaxed in our DFT code, in a cell that a learned potential had quenched. A defect's structure is a minimum from a search about one site. It needn't be the lowest there, nor its charge the stable one. The cell has one defect for about 100 O, and a uniform background cancels any charge. Its O are matched to the perfect film's by the least movement, which also names any vacant site, and a distance from the defect is from the nearest of that site and its H. r²SCAN and LAK are meta-GGAs, and HSE06 is a screened hybrid. A shift is a core electron's binding energy, as XPS sees it, less its element's mean in the perfect cell. An initial-state shift has no hole, and is that of the depth of r²SCAN's 1s level, for the metals too. A shift with the hole comes from the cost in total energy of taking an electron from one atom's O 1s, In 3d, Ga 2p or Zn 2p shell and out of the cell, while the valence electrons relax, without spin, and the atoms and the other core electrons are held. That cost less the 1s level's depth is set against its mean over eight O, or two atoms of that metal, drawn at random from the perfect cell, and the difference is added to the initial-state shift. A defect's cell is aligned with the perfect one on the levels of the half of the atoms that lie furthest from the defect. The atoms described are any hydroxyl's O, the nearest metal to any H on metal and, where electrons are trapped, the nearby metal or pair of metals whose spheres gain most s electrons in r²SCAN. Beside an H, those must also match the metals that hold the electrons in our DFT code. If that leaves no O or no metal, the most changed one is added, which is that within 4 Å whose 1s level the defect moves most, up or down. In, Ga and Zn count as bonded to O within 2.65, 2.35 and 2.5 Å, and to H within 2.45, 2.2 and 2.25, and H to O within 1.3.", "film's_making": "The film is modelled by 8 cubic, periodic and stoichiometric cells of 171 atoms, with no surface and no hydrogen of their own. A learned potential cooled each from a melt, at 10 K/ps from 1,900 to 700 K, at no pressure. r²SCAN relaxed the cells to zero pressure, though a cube keeps a shear stress of about 1 GPa, and aged them: it put a vacancy (neutral, and +2) or a proton at each O, or a hydride beside each metal atom, relaxed, undid that and relaxed again, and kept any form that was over 0.04 eV lower with no O–O or metal–metal bond. A wider search can still find lower ones. A sputtered or ALD film isn't made so, and its structure may differ.", "known_errors": "An initial-state shift can have the wrong sign beside a defect: in our first 450 or so defects, r²SCAN's hole added 0.4 to 1.0 eV at a hydroxyl, and took 0.3 to 1.0 eV from a metal with trapped electrons, 0.2 ± 0.1 from a hydride's metal and 0.1 ± 0.2 from an O beside a vacancy. Beside a charged defect that was alone, with no free carriers, the shifts would be roughly 0.2 eV higher for each positive charge and lower for each negative one, which can be 100% of them, and that isn't added. The few drawn atoms leave the zero of the shifts with a hole unsure by about 0.04 eV, or 8% of a shift of 0.5 eV. In five defects' cells, a cutoff of 600 eV or four k-points moved r²SCAN's shifts by at most 0.01 eV, or 2% of their mean size. Between gases, such shifts were within about 5% of those of PySCF with all electrons, though each metal had only two or three gases. No larger cell was tried, and no second code has repeated a film.", "lab_check": "Against hydroxyls' measured O 1s shifts in eight crystalline hydroxides and oxyhydroxides, r²SCAN's were 14% (0.16 eV) off on average, mostly too small, which passes our bar of 25%. LAK's and HSE06's were 12% off. In amorphous InGaZnO₄, ZnGa₂O₄ and ZnAl₂O₄, seven separations of O 1s from a metal's line, less the same in that metal's own oxide, were 92% (0.23 eV) off in r²SCAN, which misses that bar, though the sources themselves scatter by 0.1 to 0.3 eV. The shifts of metal–metal bonds in GaSe and InSe had the right sign and were 33% too small, but are too few for a test. No shift at a vacancy or a hydride was checked.", "series": "XPS shifts: added H atoms in amorphous In–Ga–Zn oxide (In:Ga:Zn = 2:1:1)", "cell": {"name": "cell 6, site 99", "atoms_with_no_defect": "In36 Ga18 Zn18 O99", "side_Å": 13.0, "film's_density_g/cm³": 6.1}, "charge": "−1", "hydrogen_is": "H on metal", "atoms_within_4_Å_of_the_defect_or_described_below,_by_their_numbers_in_this_cell,_xyz_in_Å": "H 171: 0.00 0.00 0.00; In 8: 0.62 1.01 -1.32; In 13: -0.26 -1.04 2.46; O 106: -2.44 -1.10 -0.76; Zn 59: -1.07 -2.49 -0.86; Zn 70: -2.82 0.35 0.28; O 137: -0.52 -2.61 1.15; O 156: 0.27 0.90 2.80; O 99: 1.63 2.51 -0.16; O 115: -0.31 -0.01 -3.07; O 154: -0.81 2.64 -1.48; O 125: 2.46 -0.12 -1.94; O 132: 2.65 -1.69 0.67; O 96: -2.49 -0.69 2.01; O 136: 0.76 -2.80 -1.53; Zn 66: -2.09 -0.78 -2.68; Ga 36: 0.20 3.68 -0.32; In 27: 1.38 -3.40 0.46; In 20: 1.24 -1.49 -3.18; Ga 51: 3.69 -0.82 -0.60", "about_this_form": ["This form came from a search for H on metal, which usually isn't the lowest at this charge: in r²SCAN a hydroxyl beside a metal–metal bond is often lower."], "atoms": [{"line": "O 1s of atom 106", "is": "the most changed O within 4 Å", "neighbours_(and_how_many_O_each_metal_has)": "Zn at 1.83 Å (3 O), Zn at 1.95 Å (5 O), Zn at 1.97 Å (4 O)", "from_the_defect_Å": 2.78, "in_the_perfect_film": "Zn at 1.93 Å (4 O), Zn at 1.99 Å (5 O), In at 2.16 Å (6 O), Zn at 2.24 Å (4 O)", "moved_from_there_Å": 1.7, "initial-state_shift_in_r²SCAN_eV": -0.62, "of_which_the_change_from_the_perfect_film_eV": -0.58, "shift_with_the_hole_eV": {"r²SCAN": -0.65, "LAK": -0.68, "HSE06": -0.72}}, {"line": "In 3d of atom 8", "is": "the nearest metal to an H on metal", "neighbours": "O at 2.16, 2.18, 2.22, 2.24 and 2.37 Å; H at 1.77 Å; nearest metal Ga at 2.89 Å", "from_the_defect_Å": 1.77, "in_the_perfect_film": "O at 2.14, 2.14, 2.16, 2.20, 2.21 and 2.34 Å; nearest metal Ga at 2.92 Å", "moved_from_there_Å": 0.21, "initial-state_shift_in_r²SCAN_eV": -0.03, "of_which_the_change_from_the_perfect_film_eV": -0.12, "shift_with_the_hole_eV": {"r²SCAN": -0.13, "LAK": -0.1, "HSE06": -0.16}}], "other_atoms_within_4_Å": {"columns": "the atom (and its neighbours), its distance from the defect in Å, its initial-state shift in r²SCAN, and the change in that from the perfect film, in eV", "rows": ["In 13 (5 O) 2.69 0.16 0.16", "Zn 59 (5 O) 2.85 -0.04 0.00", "Zn 70 (3 O, was 4 O) 2.86 0.38 0.25", "O 137 (In3Zn, was In2Zn) 2.90 -0.10 0.23", "O 156 (In2Ga) 2.95 0.09 0.01", "O 99 (In2Ga) 3.00 -0.06 -0.22", "O 115 (In3Zn) 3.08 0.38 0.10", "O 154 (InGaZn) 3.14 -0.17 -0.03", "O 125 (In3Ga) 3.14 0.27 -0.12", "O 132 (In2Ga) 3.21 -0.14 0.07", "O 96 (In2GaZn) 3.27 -0.01 -0.03", "O 136 (In2Zn2) 3.28 -0.11 0.23", "Zn 66 (4 O) 3.49 -0.31 -0.57", "Ga 36 (4 O) 3.70 -0.17 -0.01", "In 27 (6 O) 3.70 0.15 0.14", "In 20 (6 O) 3.72 -0.16 0.01", "Ga 51 (4 O) 3.83 -0.03 0.09"]}, "initial-state_shifts_in_r²SCAN_of_the_cell's_99_O": {"mean_change_from_the_perfect_film_of_the_10_within_4_Å_eV": -0.03, "greatest_eV": {"here": 0.62, "at_the_same_sites_in_the_perfect_film": 0.85}, "number_over_+0.8_eV": {"here": 0, "at_the_same_sites_in_the_perfect_film": 1}}, "rough_addition_to_the_shifts_beside_the_defect_if_it_were_alone,_with_no_background_or_free_carriers,_as_a_point_charge_in_the_film's_calculated_static_permittivity_eV": -0.19, "mean_seconds_for_one_hole_on_16_vCPUs,_with_the_last_two_starting_from_r²SCAN's_orbitals": {"the start in PBEsol": 393, "r²SCAN": 646, "LAK": 806, "HSE06": 4994}, "run_times": ["r²SCAN ground state, with core levels and field gradients, in VASP, 2 runs (171 to 172 atoms): 606 to 719 s each on 16 vCPUs (AMD EPYC, Intel Xeon).", "single points with a core hole in r²SCAN, then LAK, then HSE06, in VASP, 2 runs (172 atoms): 3,804 to 9,879 s each on 16 vCPUs (AMD EPYC).", "LAK ground state, with core levels and field gradients, in VASP (172 atoms): 719 s on 16 vCPUs (Intel Xeon).", "HSE06 ground state, with core levels and field gradients, in VASP (172 atoms): 4,335 s on 16 vCPUs (AMD EPYC)."]}